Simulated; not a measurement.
{"formula": "CoV3S8", "space_group": "P6_3mc", "property": "magnetic ground state among collinear orders", "method": {"name": "r²SCAN", "program": "dft", "known_error": "On metals of V to Ni other than oxides and halides in our tests, it told rightly whether a magnet has a net moment or is an antiferromagnet in 82 of 96, made strong magnets' net moments 14% too large on average, and gave moments to 13 of 22 that have no magnetic order. Its competing phases and elements may have used any of our builds. Put on one zero, their energies agreed within 0.13 meV per atom in nine of ten, but about one magnetic run in fifty ended in another state."}, "notes": ["The moments are spins alone, and a site's is that within a sphere whose radius is about 0.4 of its atom's shortest bond.", "A label such as S1 counts that element's sites, in the structure's order.", "The polarisation is averaged over about 0.1 eV.", "Moments that are too large can reverse the polarisation's sign, as they do in iron.", "In our tests r²SCAN made most magnetic metals' net moments too large, a few by over half. A weak moment can be several times too large, and even a large one may not be real.", "Without a U, r²SCAN can turn an insulating sulfide or selenide with moments into a metal, as r²SCAN did GaV₄S₈ in our tests, though most such metals had no gap in HSE06 either."], "caution": "Some of these results are doubtful; see the notes after them.", "values": {"magnetic_order": "ferromagnetic", "kind_of_order_is_decided_in_this_method": false, "net_moment_μB_per_formula_unit": 2.01, "magnetisation_T": 0.11, "site_moments_μB": {"V": 0.82, "S1": -0.07, "S2": -0.06, "S3": -0.12, "S4": -0.08}, "spin_polarisation_at_fermi_level_percent": 96, "list_of_orders": [{"order": "parallel spins", "energy_meV_per_magnetic_atom": 0}, {"order": "spins opposed in 2/3 of the V–V pairs at 3.45 Å and none at 5.79 Å", "energy_meV_per_magnetic_atom": 9.4}, {"order": "spins opposed in 2/3 of the V–V pairs at 3.45 Å and all at 5.79 Å", "energy_meV_per_magnetic_atom": 22}, {"order": "spins opposed in none of the V–V pairs at 3.45 Å and all at 5.79 Å", "energy_meV_per_magnetic_atom": 22}]}, "structure": {"cell": {"a": 6.613, "c": 10.984}, "sites": [["Co", "2b", "1/3", "2/3", 0], ["V", "6c", 0.1595, 0.8405, 0.2702], ["S", "2a", 0, 0, 0.1373], ["S", "2b", "1/3", "2/3", 0.3912], ["S", "6c", 0.1731, 0.8269, 0.8824], ["S", "6c", 0.4823, 0.5177, 0.1315]], "relaxed_in": "r²SCAN", "starting_structure": "a calculated one from the Alexandria database"}, "ground_state": {"method": "r²SCAN", "program": "dft", "energy_above_hull_meV_per_atom": 93}, "notes_on_the_results": {"notes": ["By their coarse meshes of k-points, the list's energies can be several meV off.", "The magnetic order is undecided, since the lowest states are too close to rank with confidence. One of them has opposed spins and no net moment, and the values are for another.", "This is the lowest state found from 16 collinear starts. The list's distances and energies, per V, are from rougher runs with fewer k-points, on the structure relaxed from parallel spins. With the two compared states relaxed and with the full k-points, the best other state lies 2.2 meV per V higher. The list leaves out the state without moments, which lies at +79.", "It isn't a half-metal: the minority spin has a gap of 0.36 eV, but the Fermi level lies 0.05 eV below it."]}}